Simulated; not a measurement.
{"formula": "CaMgGe2O6", "space_group": "C2/c", "property": "large polarons", "method": {"name": "r²SCAN, by Fröhlich's model and Feynman's solution of it, from the band masses, the Born charges and the vibrations at Γ", "program": "dft", "known_error": "In our tests on six simple semiconductors and halides, the electrons' coupling lay within 20% of the value that follows from measurements in five (listed by Devreese, arXiv:cond-mat/0004497) and was half of it in CuCl (whose measured phonon we took from memory), and holes, edges of d or f bands and compounds of Pb, Bi or Po weren't tested."}, "notes": ["Masses are in electron masses, at the polar phonons' energy from each band edge, and α is the Fröhlich coupling. The model leaves out short-range forces, which can trap a carrier whatever its α.", "Here k is in the reciprocal vectors of the cell that is given.", "The remaining notes are on the crystal's structure and ground state.", "A crystal with this formula and space group has been made, but this one began from another, predicted structure, and needn't have the same arrangement of atoms.", "The gap in r²SCAN is typically 20 to 30% too narrow, by our tests."], "caution": "Some of these results are doubtful; see the notes after them.", "values": {"electron_frohlich_coupling": 1.92, "electron_polaron_binding_meV": 131, "electron_polaron_mass_m_e": 0.59, "hole_frohlich_coupling": 5.08, "hole_polaron_binding_meV": 370, "hole_polaron_mass_m_e": null, "mean_longitudinal_polar_phonon_meV": 67}, "structure": {"cell": {"a": 9.822, "b": 9.624, "c": 5.257, "beta": 99.75}, "sites": [["Ca", "4e", 0, 0.0988, 0.25], ["Mg", "4e", 0, 0.7221, 0.25], ["Ge", "8f", 0.1973, 0.4098, 0.2764], ["O", "8f", 0.1113, 0.2781, 0.1023], ["O", "8f", 0.1238, 0.1036, 0.6614], ["O", "8f", 0.1467, 0.4329, 0.5918]], "relaxed_in": "r²SCAN", "starting_structure": "a calculated one from the Alexandria database"}, "ground_state": {"method": "r²SCAN", "program": "dft", "energy_above_hull_meV_per_atom": 70, "magnetic_order": "none"}, "notes_on_the_results": {"notes": ["ε∞ is 3.17 and ε₀ is 9.15, and 1/ε∞ − 1/ε₀, as a mean over directions, is 0.204. The longitudinal polar modes that screen most lie between 34 and 112 meV. One mean stands for them only roughly.", "Electrons, at Γ: the conductivity mass is 0.41, and α uses ⟨√m⟩² = 0.41. Summed over the polar modes, α is 1.92, and with a mean phonon of 67 meV the length √(ħ/2mω) is 11.8 Å. The polaron is bound by 131 meV, and its mass is 0.59.", "Holes, at the zone-boundary point k = (1, 0, 0): the conductivity mass is 2.4, and α uses ⟨√m⟩² = 3.0. Summed over the polar modes, α is 5.08, and with a mean phonon of 68 meV the length √(ħ/2mω) is 4.3 Å. The polaron is bound by 370 meV, and its mass is 26. With the band's anisotropy, the coupling is taken to add to the polaron's mass as α = 6.62 would in a round band. By direction and band, the masses run from about 1.1 to 7.4 or more, so one mass stands for them only roughly. The polaron's mass counts as no value, since at so strong a coupling it rises steeply with any error in α, and the carrier may trap itself.", "The remaining notes are on the crystal's structure and ground state.", "The crystal lies 70 meV per atom above another structure of this formula, one from OQMD in space group C2/c too but with its atoms arranged differently."]}, "run_times": {"this_property": ["r²SCAN DFPT Γ-point phonons, permittivity and Born charges with their ground state (20 atoms, 40 k-points, further k-points of its own for the field's response): 80 s on 16 vCPUs (Intel Xeon).", "r²SCAN single point with band energies, 2 runs (20 atoms, 40 k-points, bands at 105 k-points): 12 to 13 s each on 16 vCPUs (Intel Xeon).", "Together these used 28 vCPU-minutes."]}}